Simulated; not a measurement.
{"formula": "Ag2VF6", "space_group": "P4_2/mnm", "property": "relaxed structure and formation energy", "method": {"name": "r²SCAN+U (U = 1 eV on V)", "program": "dft", "known_error": "On oxides and halides with a U in our tests, it missed measured formation enthalpies by 0.03 eV per atom and volumes by 1% on average. Its competing phases and elements may have used any of our builds. Put on one zero, their energies agreed within 0.13 meV per atom in nine of ten, but about one magnetic run in fifty ended in another state."}, "notes": ["The hull is built from a list of measured and predicted phases of these elements, in the same method. Most of those were relaxed by a learned potential and then loosely by DFT, which in a few left the potential's cell as it was.", "The energies of the metals with a U, and of O₂, F₂ and Cl₂, each have a shift that is fitted to measured formation enthalpies.", "In our tests on fluorides of Cr and Co, the method favoured the metal's higher valence by about 0.2 eV per metal atom, which bears on the energy above the hull.", "A label such as F1 counts that element's sites, in the structure's order.", "The formation energy is relative to fcc Ag, V's fitted energy and F₂'s fitted energy.", "In our tests on five chlorides and bromides, the gap in r²SCAN with a U was up to 1.5 eV too narrow. We have tested no fluoride, whose gap may be several eV too narrow.", "r²SCAN+U can choose the wrong magnetic order, or give one to a crystal that really has none.", "A U can give moments to a compound with one d electron that really has none, as it does the metal SrVO₃, and VO₂, whose ions really pair."], "caution": "Some of these results are doubtful; see the notes after them.", "structure": {"cell": {"a": 5.137, "c": 10.299}, "sites": [["Ag", "4e", 0, 0, 0.3385], ["V", "2a", 0, 0, 0], ["F", "4f", 0.2487, 0.2487, 0], ["F", "8j", 0.3218, 0.3218, 0.3678]], "relaxed_in": "r²SCAN+U (U = 1 eV on V)", "before_relaxation": {"source": "a calculated one from the Open Quantum Materials Database", "space_group": "P4_2/mnm", "cell": {"a": 5.014, "c": 10.186}, "sites": [["Ag", "4e", 0, 0, 0.337], ["V", "2a", 0, 0, 0], ["F", "4f", 0.2574, 0.2574, 0], ["F", "8j", 0.3198, 0.3198, 0.3649]]}}, "values": {"formation_energy_eV_per_atom": -2.236, "energy_above_hull_meV_per_atom": 8, "band_gap_eV": 1.21, "gap_is_direct": false, "least_direct_gap_eV": 1.23, "density_g_per_cm3": 4.65, "volume_Å3_per_atom": 15.1, "magnetic_order": "antiferromagnetic", "kind_of_order_is_decided_in_this_method": false, "net_moment_μB_per_formula_unit": 0.0, "dimensions_of_bonding": 3, "is_polar": false, "nearest_neighbours_Å": {"V–F": 1.81, "Ag–F": 2.36}, "neighbours": {"Ag": "6 F (2 at 2.36, 2 at 2.47 and 2 at 2.49 Å) [AgF₆ octahedron, angles 63 to 101°]", "V": "6 F (2 at 1.81 and 4 at 1.88 Å) [VF₆ octahedron]", "F1": "1 V at 1.81 Å and 2 Ag at 2.47 Å", "F2": "1 V at 1.88 Å and 2 Ag at 2.36 and 2.49 Å"}, "shortest_distances_of_other_pairs_Å": {"Ag–Ag": 3.33, "Ag–V": 3.49}, "lowest_mixture_of_other_formulas": [{"formula": "AgVF5", "space_group": "C2/c", "share_of_atoms": 0.778, "formation_energy_eV_per_atom": -2.514, "structure_is_by_analogy": true}, {"formula": "AgF", "space_group": "P6_3/mmc", "share_of_atoms": 0.222, "formation_energy_eV_per_atom": -1.169, "structure_is_from": "our own calculations"}], "energy_above_that_mixture_meV_per_atom": -21}, "notes_on_the_results": {"notes": ["A learned potential took the relaxation's first steps, and DFT finished it. Its relaxation looked for no distortion of lower symmetry, except any that an order of spins or orbitals brings. A separate calculation of its harmonic phonons, in the same method, gave an imaginary mode. That may mean that the crystal would distort at 0 K, but in a metal or a magnet it can also be only an error of that calculation. These values are for the structure as given.", "The lowest orders that were compared lie within 1 meV per magnetic atom of each other, so in this method the crystal would order only below about 10 K, if at all, unless other pairs of spins couple more strongly.", "Through its 6 F, Ag shares edges with 1 Ag and 1 V, and corners with 4 Ag (Ag–F–Ag 114°) and 4 V. Through its 6 F, V shares edges with 2 Ag, and corners with 8 Ag.", "The crystal lies 8 meV per atom above another structure of this formula, one from our own calculations in space group P-1. That structure has a formation energy of −2.243 eV per atom and 13.8 Å³ per atom, and is listed with 9 atoms in its primitive cell. On its own mesh of k-points, that structure's gap is 1.2 eV in r²SCAN+U (a full calculation may find another magnetic order, and a gap that differs by about 1 eV).", "The AgF in the mixture lies 20 meV per atom below a measured form, which is in space group Fm-3m (COD 9008598).", "The relaxed crystal is itself among the listed phases, one from OQMD.", "The magnetic order is undecided, since the lowest states are too close to rank with confidence.", "The gap depends on the order: in r²SCAN+U and on the same k-points, another state, with a net moment of 1.0 μB per formula unit, has a gap that is 0.08 eV narrower.", "Occupations of the d shells' natural orbitals, out of 1 for each spin, with U = 1 eV on V: V, majority 0.98, 0.31, 0.26, 0.21, 0.19 and minority 0.27, 0.25, 0.17, 0.16, 0.11.", "The electrons with a U may settle in several states, and this is the lowest that a search found in this cell.", "The band gap is indirect, from a point near k = (0.25, 0.25, 0.44) to a point near k = (0.4, 0.4, 0). The least direct gap lies at a point near k = (0.33, 0.33, 0.5). Here k is in the reciprocal axes of the conventional cell."]}, "run_times": {"relaxation_and_ground_state": ["The learned potential PET-OMat, first guess at the structure, which DFT may not use (18 atoms): 10 s on 4 vCPUs (AMD EPYC).", "r²SCAN+U single point, 11 runs: from 5 s (18 atoms, 32 k-points, light settings) to 30 s (36 atoms, 16 k-points, spin-polarised, light settings) on 4 vCPUs (AMD EPYC), summing to 2.8 min.", "r²SCAN+U search for the lowest filling of the orbitals, 2 runs (18 atoms, 8 k-points, spin-polarised, light settings): 9 s to 2.6 min each on 4 vCPUs (AMD EPYC).", "r²SCAN+U relaxation, 3 runs (18 atoms, spin-polarised): from 13 s (150 k-points, 2 steps) to 18 s (36 k-points, 9 steps) on 16 vCPUs (AMD EPYC), summing to 47 s.", "r²SCAN+U single point with band energies, 3 runs (18 atoms, 150 k-points, spin-polarised): from 17 s (bands at 20 k-points) to 23 s (bands at 54 k-points) on 16 vCPUs (AMD EPYC), summing to 61 s.", "Together these used 52 vCPU-minutes."]}}